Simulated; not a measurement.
{"formula": "Na6O(SO4)2", "space_group": "Fm-3m", "property": "infrared spectrum", "method": {"name": "r²SCAN, from the harmonic vibrations at Γ and the Born charges", "program": "dft", "known_error": "In our tests of r²SCAN on 200 measured infrared and Raman lines of 41 crystals, half of the frequencies were within 1.6% and nine in ten within 7%, soft ones worst, but no intensity was compared with a measurement."}, "notes": ["Only a few kinds of bond are examined in naming a mode's motion, so it may also stretch others.", "The lines are at their harmonic, transverse frequencies. Stability away from Γ wasn't calculated. Intensities are areas, averaged over directions and for a mole of the formula as it's written. A relative one has the largest as 100, and is null where symmetry forbids the line. Only the main shares of the kinetic energy are given.", "The remaining notes are on the crystal's structure and ground state.", "The gap in r²SCAN is typically 20 to 30% too narrow, by our tests."], "values": {"infrared_active_lines": 5, "strongest_line_cm-1": 1132, "its_intensity_km_per_mol": 3818, "total_intensity_km_per_mol": 6011, "highest_polar_longitudinal_frequency_cm-1": 1191, "lines": [{"frequency_cm-1": 49, "symmetry": "T1g", "relative_intensity": null, "raman_active": false, "kinetic_energy": "O 58%, Na 42%", "motion": "turns SO₄ groups"}, {"frequency_cm-1": 138, "symmetry": "T2g", "relative_intensity": null, "raman_active": true, "kinetic_energy": "O 51%, S 31%, Na 17%", "motion": "shifts SO₄ groups"}, {"frequency_cm-1": 140, "symmetry": "T2u", "relative_intensity": null, "raman_active": false, "kinetic_energy": "Na 61%, O 39%"}, {"frequency_cm-1": 179, "symmetry": "T1u", "relative_intensity": 12, "raman_active": false, "kinetic_energy": "Na 51%, O 35%"}, {"frequency_cm-1": 193, "symmetry": "T1g", "relative_intensity": null, "raman_active": false, "kinetic_energy": "Na 58%, O 42%"}, {"frequency_cm-1": 200, "symmetry": "Eg", "relative_intensity": null, "raman_active": true, "kinetic_energy": "Na 100%"}, {"frequency_cm-1": 218, "symmetry": "T2u", "relative_intensity": null, "raman_active": false, "kinetic_energy": "O 61%, Na 39%", "motion": "turns SO₄ groups"}, {"frequency_cm-1": 229, "symmetry": "T1u", "relative_intensity": 15, "raman_active": false, "kinetic_energy": "Na 91%"}, {"frequency_cm-1": 230, "symmetry": "T2g", "relative_intensity": null, "raman_active": true, "kinetic_energy": "Na 82%"}, {"frequency_cm-1": 291, "symmetry": "A1g", "relative_intensity": null, "raman_active": true, "kinetic_energy": "Na 100%"}, {"frequency_cm-1": 359, "symmetry": "T1u", "relative_intensity": 18, "raman_active": false, "kinetic_energy": "O 82%, Na 18%"}, {"frequency_cm-1": 451, "symmetry": "Eu", "relative_intensity": null, "raman_active": false, "kinetic_energy": "O 100%", "motion": "bends SO₄ groups"}, {"frequency_cm-1": 477, "symmetry": "Eg", "relative_intensity": null, "raman_active": true, "kinetic_energy": "O 100%", "motion": "bends SO₄ groups"}, {"frequency_cm-1": 611, "symmetry": "T1u", "relative_intensity": 11, "raman_active": false, "kinetic_energy": "O 77%, S 22%", "motion": "bends SO₄ groups"}, {"frequency_cm-1": 618, "symmetry": "T2g", "relative_intensity": null, "raman_active": true, "kinetic_energy": "O 80%, S 20%", "motion": "bends SO₄ groups"}, {"frequency_cm-1": 984, "symmetry": "A2u", "relative_intensity": null, "raman_active": false, "kinetic_energy": "O 100%", "motion": "stretches S–O symmetrically"}, {"frequency_cm-1": 989, "symmetry": "A1g", "relative_intensity": null, "raman_active": true, "kinetic_energy": "O 100%", "motion": "stretches S–O symmetrically"}, {"frequency_cm-1": 1116, "symmetry": "T2g", "relative_intensity": null, "raman_active": true, "kinetic_energy": "O 55%, S 45%", "motion": "stretches S–O antisymmetrically"}, {"frequency_cm-1": 1132, "symmetry": "T1u", "relative_intensity": 100, "raman_active": false, "kinetic_energy": "O 55%, S 45%", "motion": "stretches S–O antisymmetrically"}]}, "structure": {"cell": {"a": 9.627}, "sites": [["Na", "24e", 0.2367, 0, 0], ["S", "8c", 0.25, 0.25, 0.25], ["O", "4a", 0, 0, 0], ["O", "32f", 0.3389, 0.3389, 0.3389]], "relaxed_in": "r²SCAN", "starting_structure": "a calculated one from the Materials Project"}, "ground_state": {"method": "r²SCAN", "program": "dft", "energy_above_hull_meV_per_atom": 0, "magnetic_order": "none"}, "notes_on_the_results": {"notes": ["By symmetry, the optical modes are 2A1g + 2Eg + 4T2g, seen in Raman spectra alone; 5T1u, seen in infrared spectra alone; and A2u + Eu + 2T1g + 2T2u, seen in neither.", "The Born charges, as means over directions and each element's atoms, are 1.03 for Na, 3.10 for S and −1.37 for O. A line's dipole needn't follow from the mean Born charges, since their principal values run from −2.01 to −1.01 for O. A flat surface's strongest phonon polariton, at which the permittivity is −1, lies at 1173 cm⁻¹."]}, "run_times": {"this_property": ["r²SCAN DFPT Γ-point phonons, permittivity and Born charges with their ground state (17 atoms, 4×4×4 k-mesh, further k-points of its own for the field's response): 23 s on 16 vCPUs (AMD EPYC)."]}}